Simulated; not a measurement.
{"formula": "SrCo3Si7", "space_group": "R-3c", "property": "plasma frequency and Fermi velocity", "method": {"name": "r²SCAN", "program": "The DFT code and BoltzTraP2 26.3.1", "known_error": "In our tests on 28 metals, its plasma frequencies missed the measured ones by 13% in the median and were mostly too high, most of all in the magnets Fe and FeSn, at 1.7 and 2.6 times the measured."}, "notes": ["BoltzTraP2 interpolated the bands from 198 irreducible k-points. The sums over the Fermi surface are at 300 K, without spin–orbit coupling. The plasma frequency is Drude's, unscreened. All electrons are taken to have one mean free path λ, which isn't calculated. Correlations that make electrons heavier are left out.", "The remaining notes are on the crystal's structure and ground state.", "r²SCAN puts the magnetic metals Cr, Fe and Co too low in energy beside many of their compounds, so one that has been made can seem unstable, most of all where that element is among its competing phases."], "structure": {"cell": {"a": 7.378, "c": 19.224}, "sites": [["Sr", "6b", 0, 0, 0], ["Co", "18e", 0.3173, 0, 0.25], ["Si", "6a", 0, 0, 0.25], ["Si", "36f", 0.0112, 0.2065, 0.1377]], "relaxed_in": "r²SCAN", "starting_structure": "a guess, made by putting other elements into a known structure and scaling its cell"}, "values": {"plasma_frequency_eV": 2.49, "rms_fermi_velocity_1e5_m_per_s": 3.67, "resistivity_times_mean_free_path_1e-16_ohm_m2": 30.3, "lowest_plasma_frequency_eV": 1.9, "highest_plasma_frequency_eV": 2.74, "resistivity_times_mean_free_path_along_best_axis_1e-16_ohm_m2": 25.1, "resistivity_times_mean_free_path_along_worst_axis_1e-16_ohm_m2": 51.7}, "ground_state": {"method": "r²SCAN", "program": "dft", "energy_above_hull_meV_per_atom": 175, "magnetic_order": "none"}, "notes_on_the_results": {"notes": ["The plasma frequency is 2.74 eV in the ab plane and 1.90 along c, with a root mean square of 2.49. On their own k-mesh, these sums have 0.24 states per eV and atom at the Fermi level.", "The resistivity times λ is 25.1 × 10⁻¹⁶ Ω m² in the ab plane and 51.7 along c, with a harmonic mean of 30.3."]}, "run_times": {"this_property": ["r²SCAN single point with band energies, 5 runs (22 atoms, 162 k-points): from 9 s (bands at 85 k-points) to 27 s (bands at 198 k-points) on 16 vCPUs (AMD EPYC), summing to 1.7 min.", "BoltzTraP2, band interpolation and Boltzmann transport, 3 runs (22 atoms, 5 bands): from 3 s (40 irreducible k-points) to 3 s (198 irreducible k-points) on 4 vCPUs (Intel Xeon), summing to 9 s.", "Together these used 27 vCPU-minutes."]}}